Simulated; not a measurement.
{"formula": "Ca3RuBr3", "space_group": "P2_1/m", "property": "relaxed structure and formation energy", "method": {"name": "r²SCAN+rVV10", "program": "dft"}, "notes": ["A learned potential took the relaxation's first steps, and DFT finished it. No distortion of lower symmetry was looked for, except any that an order of spins or orbitals brings, so the crystal may be unstable against one.", "The hull is built from a list of measured and predicted phases of these elements, in the same method. Most of those were relaxed by a learned potential and then loosely by DFT, which in a few left the potential's cell as it was.", "In our tests the cohesive energies of 22 transition metals missed by 0.4 eV per atom on average, and a compound carries its elements' errors in proportion.", "The states at the Fermi level are averaged over about 0.1 eV.", "A label such as Ca1 counts that element's sites, in the structure's order.", "The formation energy is relative to fcc Ca, hcp Ru and solid Br₂.", "Our list of phases has no other structure of this formula, so none was compared."], "structure": {"cell": {"a": 8.834, "b": 4.132, "c": 11.504, "beta": 93.22}, "sites": [["Ca", "2e", 0.0916, 0.25, 0.3315], ["Ca", "2e", 0.2023, 0.25, 0.8463], ["Ca", "2e", 0.7169, 0.25, 0.8993], ["Ru", "2e", 0.0218, 0.25, 0.0444], ["Br", "2e", 0.1305, 0.25, 0.5999], ["Br", "2e", 0.5494, 0.25, 0.136], ["Br", "2e", 0.683, 0.25, 0.6461]], "relaxed_in": "r²SCAN+rVV10", "before_relaxation": {"source": "a guess, made by putting other elements into another crystal's structure, and relaxing or resizing it with learned potentials", "space_group": "P2_1/m", "cell": {"a": 8.662, "b": 4.233, "c": 11.622, "beta": 93.27}, "sites": [["Ca", "2e", 0.0987, 0.25, 0.3346], ["Ca", "2e", 0.1984, 0.25, 0.8474], ["Ca", "2e", 0.7225, 0.25, 0.9002], ["Ru", "2e", 0.0189, 0.25, 0.0436], ["Br", "2e", 0.1281, 0.25, 0.6038], ["Br", "2e", 0.5518, 0.25, 0.1314], ["Br", "2e", 0.6763, 0.25, 0.6503]]}}, "values": {"formation_energy_eV_per_atom": -1.444, "energy_above_hull_meV_per_atom": 33, "cohesive_energy_eV_per_atom": 3.98, "band_gap_eV": 0.0, "states_at_fermi_level_per_eV_per_atom": 0.24, "unenhanced_sommerfeld_coefficient_mJ_per_K2_per_mol_of_atoms": 0.56, "density_g_per_cm3": 3.65, "volume_Å3_per_atom": 29.95, "magnetic_order": "none", "dimensions_of_bonding": 3, "is_polar": false, "nearest_neighbours_Å": {"Ru–Ru": 2.33, "Ca–Ru": 2.85, "Ca–Br": 2.87}, "neighbours": {"Ca1": "5 Br (2 at 2.87, 2 at 2.99 and 1 at 3.09 Å)", "Ca2": "3 Ru (1 at 2.85 and 2 at 3.17 Å) and 3 Br (1 at 2.87 and 2 at 3.01 Å)", "Ca3": "4 Br (1 at 2.91, 2 at 3.14 and 1 at 3.17 Å) and 3 Ru (1 at 3.09 and 2 at 3.14 Å) [CaBr₄, all to one side, with angles of 74, 81, 82 and 146°]", "Ru": "2 Ru at 2.33 Å (125° apart) and 6 Ca at 2.85 to 3.17 Å", "Br1": "4 Ca (1 at 2.87, 2 at 2.99 and 1 at 3.09 Å)", "Br2": "5 Ca (2 at 3.01, 2 at 3.14 and 1 at 3.17 Å)", "Br3": "3 Ca (2 at 2.87 and 1 at 2.91 Å)"}, "shortest_distances_of_other_pairs_Å": {"Ca–Ca": 3.62}, "lowest_mixture_of_other_formulas": [{"formula": "CaBr2", "space_group": "R-3m", "share_of_atoms": 0.643, "formation_energy_eV_per_atom": -2.298, "structure_is_from": "Alexandria"}, {"formula": "Ca", "share_of_atoms": 0.214}, {"formula": "Ru", "share_of_atoms": 0.143}], "energy_above_that_mixture_meV_per_atom": 33}, "notes_on_the_results": {"notes": ["Through its 5 Br, Ca1 shares edges with 4 Ca, and corners with 5 Ca (Ca–Br–Ca 81 to 174°). Through its 3 Br, Ca2 shares an edge with 1 Ca, and corners with 9 Ca (Ca–Br–Ca 72 to 176°). Through its 4 Br, Ca3 shares edges with 3 Ca, and corners with 8 Ca (Ca–Br–Ca 72 to 176°). That count leaves out Ru.", "The CaBr₂ in the mixture lies 7 meV per atom below a measured form, which is in space group Pnnm (COD 4031227).", "The relaxed crystal is itself among the listed phases, one built by analogy with a form of Pr₃RuBr₃.", "No lower state came from starting with parallel or opposed spins. The first, coarse run had moments, which died in the relaxation.", "Its electrons could fill whole bands, but these overlap the next by at least 0.71 eV."], "on_the_method": {"known_error": "On compounds with a large volume per atom in our tests, it missed measured formation enthalpies by 0.06 eV per atom and volumes by 1.7% on average. Its competing phases and elements may have used any of our builds. Put on one zero, their energies agreed within 0.13 meV per atom in nine of ten, but about one magnetic run in fifty ended in another state."}}, "run_times": {"relaxation_and_ground_state": ["The learned potential PET-MAD, first guess at the structure, which DFT may not use (14 atoms): 13 s on 4 vCPUs (AMD EPYC).", "r²SCAN+rVV10 single point (14 atoms, 24 k-points, spin-polarised): 56 s on 4 vCPUs (Intel Xeon).", "r²SCAN+rVV10 single point, 11 runs: from 9 s (14 atoms, 84 k-points, spin-polarised, light settings) to 66 s (28 atoms, 48 k-points, spin-polarised, light settings) on 16 vCPUs (Intel Xeon), summing to 3.8 min.", "r²SCAN+rVV10 relaxation, 3 runs (14 atoms, 6 steps): from 44 s (100 k-points, spin-polarised) to 49 s (216 k-points) on 16 vCPUs (Intel Xeon), summing to 2.4 min.", "r²SCAN+rVV10 single point with band energies (14 atoms, 120 k-points, bands at 168 k-points): 28 s on 16 vCPUs (Intel Xeon).", "Together these used 1.8 vCPU-hours."]}}